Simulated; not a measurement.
{"fragment": "SiH3CH3", "formula": "SiCH6", "face": "tetragonal MoSi₂(110)", "about": "Part of a network of reactions for the thermal atomic layer deposition of MoSi2 on itself. The slab was cut from the crystal at rev-vdW-DF2's lattice (a = 3.215, c = 7.867 Å), and is 6.8 Å thick, with its lowest 50% of atoms held and Mo and Si outermost. In rev-vdW-DF2 its surface energy is 8% above that of the lowest face that was tried, (112), at chemical potentials midway between those of the film's equilibria with its two neighbouring solids. In rev-vdW-DF2's tests of this slab with Cl, CO and an adatom, a finer k-mesh than the energies' moved an energy of adsorption by up to 0.005 eV (0.2%), a wider cell (where the site was the same) by 0.007 eV (0.3%), and more held layers by 0.04 eV (2.1%), where the percentages are of those energies' mean size. The film is taken to be this form of the crystal, though it may grow in another, or be amorphous.", "method": "Plane-wave PAW DFT. rev-vdW-DF2 made the structures and vibrations, from starts that learned potentials proposed, and r²SCAN+rVV10, optB88-vdW and RPBE are single points on those structures. optB88-vdW is close kin to rev-vdW-DF2, so their agreement shows little, and RPBE has no dispersion, so it binds large fragments too weakly. A star marks what is adsorbed. Each fragment is alone in its cell on a clean face, where a film that grows is crowded and rough. Energies are electronic, with no zero-point energy unless they say so. The slab is Mo28Si56, with its lowest 42 atoms held, in a cell of 1.25 nm² by 25 Å, with a dipole correction. Its k-mesh is 2×2 shifted for structures and 3×3 for energies, which are extrapolated from a Gaussian smearing of 0.2 eV. Each energy had a search for lower electronic states. rev-vdW-DF2's also tested for a magnet, and the other methods have spin only where it found one. Free molecules and solids were relaxed in rev-vdW-DF2 too, in cells and meshes of their own, and each method has one cutoff for them and the slab. Atoms count as bonded within 1.22 times the sum of their covalent radii plus 0.1 Å, and hollows of different stacking aren't told apart. Wavenumbers are with the slab held still, so by the reduced mass the stretch of a bond to one of its atoms is too low, by up to about half where that atom is much the lighter.", "search": "The learned potential PET-MAD relaxed 40 starts, which were made by bringing the free molecule down onto the face, and as that could put its centre on the slab, 24 more that were docked. It then tried 16 changes to the lowest. Another learned potential relaxed 96 more starts. DFT relaxed 3 of the proposed structures.", "known_errors": ["Against 9 binding energies of H, O and small molecules on Ru, Rh and Ir, derived from measurements, the mean absolute error was 0.33 eV (29% of the mean size) in rev-vdW-DF2, 0.49 (43%) in r²SCAN+rVV10, 0.33 (29%) in optB88-vdW and 0.29 (25%) in RPBE. In rev-vdW-DF2, all of them were too strong. RPBE's error is mostly that of NH₃ and two alkanes, which it binds too weakly or not at all. In rev-vdW-DF2, 7 differences between them of over 0.2 eV (0.61 on average) were 25% off, and 100% had the right sign. So rev-vdW-DF2 missed our pass mark (0.2 eV and 25%, with differences under 50% off and 85% right in sign). Trends between faces are barely tested. No measured case had a halogen, a precursor or a large ligand, or was on Mo or a compound.", "A random 75 early fragments were searched again, about three times as hard and from another seed. In rev-vdW-DF2 that found a state over 0.1 eV lower (3% of a mean formation energy) in 6 of them, by at most 0.8 eV. The larger ones among them had had about 50 to 65 starts on PET-MAD, where later ones have 112."], "adsorption_energy_eV": {"reaction": "SiH3CH3(g) → SiH3CH3*", "rev-vdW-DF2": -1.36, "r²SCAN+rVV10": -1.48, "optB88-vdW": -1.22, "RPBE": -0.53, "range": "0.95 eV, 83% of their mean size (0.26 eV without RPBE)", "signs": "agree"}, "formation_energy_eV": {"reaction": "CH4(g) + SiH4(g) → SiH3CH3* + H2(g)", "rev-vdW-DF2": -1.12, "r²SCAN+rVV10": -1.22, "optB88-vdW": -0.98, "RPBE": -0.21, "range": "1.01 eV, 114% of their mean size (0.24 eV without RPBE)", "signs": "agree"}, "desorption": {"about": "Whole, by detailed balance with an ideal gas, assuming that every collision sticks with no barrier, on 15 sites a nm². It may react sooner. The adsorbate's atoms vibrate harmonically on a rigid slab, with imaginary modes and those under 50 cm⁻¹ raised to that, which understates the entropy of what is loosely bound.", "°C": [200, 300, 400], "rev-vdW-DF2_zero_point_change_on_adsorbing_eV": -0.07, "free_energy_of_adsorption_at_10_Pa_eV": {"rev-vdW-DF2": [-0.25, -0.01, 0.23], "r²SCAN+rVV10": [-0.36, -0.12, 0.12], "optB88-vdW": [-0.1, 0.14, 0.38], "RPBE": [0.59, 0.83, 1.06]}, "log10_rate_constant_per_s": {"rev-vdW-DF2": [1.5, 4.0, 5.7], "r²SCAN+rVV10": [0.3, 3.0, 4.9], "optB88-vdW": [3.0, 5.3, 6.8], "RPBE": [10.3, 11.3, 12.0], "range": [10.0, 8.3, 7.1], "range_without_RPBE": [2.7, 2.3, 1.9]}}, "in_rev-vdW-DF2": {"bonded": "Si to 2 Mo and 2 Si; H to 1 Mo (×2)", "bonds_to_the_slab_Å": {"Si5–Si(s)": [2.5, 2.5], "Si5–Mo(s)": [2.87, 2.88], "H6–Mo(s)": [1.82], "H8–Mo(s)": [1.82]}, "own_bonds_Å": {"C1–H2": 1.1, "C1–H3": 1.1, "C1–H4": 1.1, "C1–Si5": 1.89, "Si5–H6": 1.89, "Si5–H7": 1.51, "Si5–H8": 1.89}, "bader_charge_e": -0.39, "bader_charges_e": {"C1": -0.68, "H2": 0.01, "H3": 0.02, "H4": 0.02, "Si5": 1.74, "H6": -0.43, "H7": -0.63, "H8": -0.43}, "work_function_eV": {"clean": 4.45, "with_it": 4.43}, "d_band_centre_of_the_bonded_atoms_when_clean_eV": -0.11, "largest_move_of_a_slab_atom_Å": 0.24, "wavenumbers_cm-1": "77 89 106 150 190 254 460 527 537 619 663 701 745 768 848 1218 1389 1395 1530 1551 2045 2931 3008 3029", "poses_and_their_eV_above_it_on_the_structures_mesh": [["Si to 2 Mo and 2 Si; H to 1 Mo (×2)", 0.0], ["Si to 1 Mo and 1 Si; H to 1 Si; H to 1 Mo", 0.21], ["Si to 1 Mo and 2 Si; H to 1 Mo (×2)", 0.42]], "structure_Å": "C1 0.00 0.00 3.17; H2 0.99 -0.15 2.71; H3 0.05 0.88 3.82; H4 -0.24 -0.89 3.77; Si5 -1.35 0.27 1.87; H6 -1.76 -1.58 1.77; H7 -2.64 0.52 2.61; H8 -1.01 2.12 1.77; Si(s) 0.05 -0.01 -0.18; Si(s) -2.74 0.53 -0.19; Mo(s) -1.75 -1.86 -0.03; Mo(s) -0.93 2.37 -0.03"}, "run_times": ["a search for a fragment's poses with the learned potential PET-MAD (92 atoms): 322 s on 16 vCPUs (Intel Xeon).", "relaxations with a learned potential, and not DFT (92 atoms): 16 s on one shared H100.", "rev-vdW-DF2 relaxation of a slab, 4 runs (84 to 92 atoms): 23 to 168 s each on 16 vCPUs (AMD EPYC).", "rev-vdW-DF2 single point on a slab, with a search for lower electronic states, 3 runs (84 to 92 atoms): 23 to 313 s each on 16 vCPUs (AMD EPYC).", "r²SCAN+rVV10 single point on a slab, with a search for lower electronic states, 2 runs (84 to 92 atoms): 89 to 130 s each on 16 vCPUs (AMD EPYC).", "optB88-vdW single point on a slab, with a search for lower electronic states, 2 runs (84 to 92 atoms): 34 to 87 s each on 16 vCPUs (AMD EPYC).", "RPBE single point on a slab, with a search for lower electronic states, 2 runs (84 to 92 atoms): 36 to 37 s each on 16 vCPUs (AMD EPYC, Intel Xeon).", "rev-vdW-DF2 force constants of an adsorbate by finite differences in the DFT code, 2 runs (92 atoms): 518 to 739 s each on 16 vCPUs (Intel Xeon)."]}